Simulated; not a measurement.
{"formula": "Hf5FeCo4", "space_group": "P4/mmm", "property": "electric field gradients and quadrupole couplings", "method": {"name": "r²SCAN", "program": "dft", "known_error": "In our tests on 74 crystals, none a known magnet or with a U, 83 quadrupole couplings lay typically 10% from the measured ones, but small ones can be far off, and in four salts with nearly degenerate d orbitals Fe's Mössbauer splittings were mostly 1.6 to 3 times too large."}, "notes": ["The gradients are for atoms at rest. Vzz is the tensor's principal value of largest size. A coupling is the size of eQVzz/h, for the isotope's tabulated quadrupole moment Q (Stone, IAEA, INDC(NDS)-0833, 2021). A site's number counts its element's sites in the structure's order.", "Spin–orbit coupling is left out, which can move the gradients at and beside Hf. In our tests it moved some heavy elements' by next to nothing, and Bi's in Bi₂Se₃ by over half.", "The gradients are those of the magnetic state, whose order, uneven filling of the orbitals or slight distortion can give a site a gradient or an asymmetry that the structure's symmetry forbids. Where it makes a site's atoms differ, the largest is given. An NQR line leaves out the hyperfine field of that order, which would split it.", "The remaining notes are on the crystal's structure and ground state.", "r²SCAN puts the magnetic metals Cr, Fe and Co too low in energy beside many of their compounds, so one that has been made can seem unstable, most of all where that element is among its competing phases.", "r²SCAN can give a metal moments that are too large, or that the real one lacks, and can choose the wrong order."], "caution": "Some of these results are doubtful; see the notes after them.", "values": {"sites": {"Hf1": {"Vzz_1e21_V_per_m2": null}, "Hf2": {"Vzz_1e21_V_per_m2": -0.18, "asymmetry": 0.0, "isotope": "177Hf", "quadrupole_coupling_size_MHz": 14.9, "highest_NQR_line_MHz": 3.19}, "Hf3": {"Vzz_1e21_V_per_m2": null}, "Fe": {"Vzz_1e21_V_per_m2": 0.78, "asymmetry": 0.0}, "Co1": {"Vzz_1e21_V_per_m2": -0.06, "asymmetry": 0.0, "Vzz_axis": "along c", "isotope": "59Co", "quadrupole_coupling_size_MHz": 0.607, "highest_NQR_line_MHz": 0.13}, "Co2": {"Vzz_1e21_V_per_m2": -0.34, "asymmetry": 0.0, "Vzz_axis": "along c", "isotope": "59Co", "quadrupole_coupling_size_MHz": 3.46, "highest_NQR_line_MHz": 0.741}}}, "structure": {"cell": {"a": 3.164, "c": 15.829}, "sites": [["Hf", "1a", 0, 0, 0], ["Hf", "2g", 0, 0, 0.2007], ["Hf", "2g", 0, 0, 0.402], ["Fe", "1d", 0.5, 0.5, 0.5], ["Co", "2h", 0.5, 0.5, 0.0997], ["Co", "2h", 0.5, 0.5, 0.2991]], "relaxed_in": "r²SCAN", "starting_structure": "a calculated one from the Alexandria database"}, "ground_state": {"method": "r²SCAN", "program": "dft", "energy_above_hull_meV_per_atom": 11, "magnetic_order": "ferromagnetic"}, "notes_on_the_results": {"notes": ["In 10²¹ V/m², Vzz comes out as +0.25 (asymmetry 0.00) at Hf1 and −0.18 (asymmetry 0.00) at Hf3. That isn't given as a value, since it changes much with the k-points.", "At Co1, a coarser mesh of k-points changes the gradient by 20%.", "By Löwdin's projections, Co1's d orbitals hold 7.77 electrons, and dxy + dx²−y² − (dxz + dyz)/2 − dz² is 0.00, with z along the axis of Vzz; Co2's d orbitals hold 7.78 electrons, and dxy + dx²−y² − (dxz + dyz)/2 − dz² is −0.01, with z along the axis of Vzz. These counts move charge from anions to cations, so they compare only between sites with like neighbours, and to about 0.03 electron. A positive imbalance makes Vzz more positive, but uneven p orbitals, which aren't counted, often outweigh it.", "At Hf2 and Fe, a coarser mesh of k-points may change the gradient by up to a quarter, or by 0.04 × 10²¹ V/m² where it is small."]}, "run_times": {"this_property": ["r²SCAN single point with electric field gradients, 2 runs (10 atoms, spin-polarised): 60 s (1,176 k-points) and 88 s (2,592 k-points) on 16 vCPUs (AMD EPYC).", "r²SCAN single point (10 atoms, 576 k-points, spin-polarised): 53 s on 16 vCPUs (AMD EPYC).", "Together these used 54 vCPU-minutes."]}}